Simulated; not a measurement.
{"material": "LaSn₃ on InGaAs₂(110)", "family": "metallic compounds on III–V and II–VI semiconductors", "design": {"semiconductor": "InGaAs2", "face": "(110)", "contact": "LaSn3"}, "name": "LaSn₃ on InGaAs₂(110)", "semiconductor": "InGaAs2", "semiconductor_face": "(110)", "contact": "LaSn3", "contact_structure": "relaxed from COD 5910073", "contact_space_group": "Pm-3m", "spin": "none, so any magnetic order is left out", "terminating_element": null, "segregated_element": null, "method": "Periodic cells of alternating semiconductor and contact, each with two interfaces and its own orientation of the contact, which takes the strain. The learned potential PET-MAD chose each cell's endings and arrangement. Our DFT code then relaxed all but the semiconductor's middle in r²SCAN (PAW, 480 eV). A barrier joins r²SCAN's Fermi level to the bulk's HSE06 band edges through the electrostatic potential in that middle, with spin–orbit coupling in the valence edge. It and the interface energy are means of the cell's two interfaces. The interface energy is against the bulk semiconductor and the strained contact, whose strain energy is the learned potential's, at the chemical potentials given, which are in the middle of any range that is left free, and against the pure element for any added atoms. That with no reservoir has each cell at the potentials that favour it least, of those that the two crystals allow with the difference between the two mixed elements held as given. A relaxation has settled once its forces are under 0.12 eV/Å and the next step promises under 0.03 eV, or once they are under 0.35 eV/Å and two steps have gained under 0.03 eV.", "check_against_measurements": {"summary": "This method failed its comparison with measurements on such contacts. Against 47 published barriers of cleanly laid contacts on III–V crystals, nearly all pure metals and two on an antimony-covered face, it was 0.30 eV off (root mean square), and 0.19 eV too low on average. The difference between two contacts on one crystal was 0.22 eV off, which is worse than the 0.17 eV of predicting none, though the difference between two semiconductors under one metal did beat that. These compounds, the ordered alloys and interface energies are unchecked. So these values are this method's, and aren't known to be a real contact's.", "properties": {}}, "notes": ["arsenic's chemical potential is against its layers as r²SCAN relaxed them, which lie much further apart than in grey arsenic", "every interface is clean and at 0 K; the search lets the outer 3 to 4 Å of each crystal mix, which for a reactive metal can take up most or all of the contact, as that may be only 11 Å thick", "the search is short and can miss the lowest arrangement, and the barriers have no image lowering or band bending", "the k-mesh is shifted to leave out the zone's centre, so states at a band's very edge aren't sampled; a negative barrier means that the Fermi level lies in the band, and its size is rough", "VASP supplied the band edges' small steps from the k-mesh to the true extrema, and the spin–orbit shift", "the two mixed elements' chemical potentials differ as the energies of formation of InAs and GaAs do, or as nearly as the contact allows", "InGaAs₂ is an ordered crystal, which stands for the alloy with equal parts"], "caution": "Some of these results are doubtful; see the notes after them.", "electron_barrier_eV": -0.07, "hole_barrier_eV": 0.59, "hse06_band_gap_eV": 0.52, "interface_energy_J_per_m2": 0.09, "interface_energy_with_no_reservoir_J_per_m2": 0.84, "values_are": "means over the cells", "cells_without_a_result": 0, "barrier_standard_error_eV": 0.11, "barrier_standard_error_is": "from the difference between a cell's two interfaces", "chemical_potentials_against_the_elements_eV": {"In": -0.36, "Ga": -0.49, "As": -0.36, "La": -1.31, "Sn": -0.44}, "cells": [{"contact_face": "(110)", "contact_strains_percent": [0.7, -0.0], "area_angstrom2": 98.4, "formula": "As52Ga24In28La18Sn35", "electron_barrier_eV": -0.14, "hole_barrier_eV": 0.66, "interface_energy_J_per_m2": 0.16, "k_mesh": [4, 2, 1], "largest_force_eV_per_angstrom": 0.054, "relaxation_settled": true, "thickest_mixed_layer_angstrom": 2.7, "contact_atoms": 53, "contact_atoms_over_3.6_angstrom_from_the_semiconductors": 31, "structure_from_the_learned_potential": {"lattice_angstrom": [[8.308, 0.0, 0.0], [0.0, 11.84, 0.0], [-2.549, 3.828, 42.742]], "species": ["Sn", "Sn", "Sn", "Sn", "Sn", "La", "As", "La", "La", "In", "La", "As", "As", "In", "In", "As", "In", "As", "As", "Ga", "Ga", "Ga", "As", "Ga", "As", "As", "As", "As", "As", "In", "In", "In", "In", "Ga", "Ga", "Ga", "Ga", "As", "As", "As", "As", "As", "In", "As", "In", "As", "In", "As", "In", "Ga", "As", "Ga", "As", "Ga", "As", "Ga", "As", "As", "In", "As", "In", "As", "In", "As", "In", "Ga", "As", "Ga", "As", "Ga", "As", "Ga", "As", "As", "In", "As", "In", "As", "In", "As", "In", "Ga", "As", "Ga", "As", "Ga", "As", "Ga", "As", "As", "As", "As", "As", "In", "In", "In", "In", "Ga", "Ga", "As", "Ga", "Ga", "As", "As", "As", "In", "In", "As", "La", "As", "In", "As", "La", "As", "Sn", "Sn", "La", "In", "La", "Sn", "La", "Sn", "Sn", "Sn", "Sn", "Sn", "Sn", "La", "La", "La", "Sn", "Sn", "Sn", "Sn", "Sn", "Sn", "Sn", "Sn", "Sn", "La", "La", "La", "Sn", "Sn", "Sn", "Sn", "Sn", "Sn", "Sn", "Sn", "Sn", "La", "La", "La", "Sn", "Sn", "Sn"], "cartesian_positions_angstrom": [[4.299, 11.212, -17.052], [1.401, 3.777, -16.958], [7.264, 7.716, -16.74], [1.482, 9.461, -16.56], [7.067, 2.105, -16.432], [3.934, 2.188, -15.572], [1.06, 1.065, -15.242], [7.003, 10.928, -15.022], [1.793, 6.47, -14.918], [4.214, 8.811, -15.033], [6.015, 6.189, -14.262], [4.045, 11.234, -13.751], [3.894, 4.42, -13.471], [6.393, 2.772, -13.534], [1.588, 9.951, -13.416], [8.276, 4.651, -13.277], [1.738, 2.763, -13.173], [1.991, 7.471, -11.744], [6.118, 7.475, -11.652], [0.204, 11.562, -11.46], [4.038, 6.009, -11.408], [4.287, 11.842, -11.374], [6.455, 1.229, -11.42], [8.21, 6.122, -11.291], [2.135, 1.264, -11.143], [4.17, 4.578, -9.373], [4.162, 10.449, -9.354], [-0.007, 4.642, -9.304], [8.307, 10.393, -9.312], [2.089, 8.837, -9.432], [6.209, 8.841, -9.378], [6.283, 2.977, -9.392], [2.06, 3.05, -9.239], [8.299, 11.829, -7.265], [4.156, 11.833, -7.271], [4.168, 5.913, -7.262], [0.005, 5.949, -7.223], [2.101, 7.284, -7.308], [6.23, 1.374, -7.304], [6.229, 7.281, -7.28], [2.07, 1.355, -7.251], [0.0, 10.478, -5.193], [6.231, 8.88, -5.193], [0.0, 4.557, -5.193], [6.231, 2.96, -5.193], [4.154, 10.478, -5.193], [2.077, 8.88, -5.193], [4.154, 4.557, -5.193], [2.077, 2.96, -5.193], [0.0, 0.0, -3.116], [6.231, 7.283, -3.116], [0.0, 5.92, -3.116], [6.231, 1.363, -3.116], [4.154, 0.0, -3.116], [2.077, 7.283, -3.116], [4.154, 5.92, -3.116], [2.077, 1.363, -3.116], [0.0, 10.478, -1.038], [6.231, 8.88, -1.038], [0.0, 4.557, -1.038], [6.231, 2.96, -1.038], [4.154, 10.478, -1.038], [2.077, 8.88, -1.038], [4.154, 4.557, -1.038], [2.077, 2.96, -1.038], [0.0, 0.0, 1.038], [6.231, 7.283, 1.038], [0.0, 5.92, 1.038], [6.231, 1.363, 1.038], [4.154, 0.0, 1.038], [2.077, 7.283, 1.038], [4.154, 5.92, 1.038], [2.077, 1.363, 1.038], [0.0, 10.478, 3.116], [6.231, 8.88, 3.116], [0.0, 4.557, 3.116], [6.231, 2.96, 3.116], [4.154, 10.478, 3.116], [2.077, 8.88, 3.116], [4.154, 4.557, 3.116], [2.077, 2.96, 3.116], [0.0, 0.0, 5.193], [6.231, 7.283, 5.193], [0.0, 5.92, 5.193], [6.231, 1.363, 5.193], [4.154, 0.0, 5.193], [2.077, 7.283, 5.193], [4.154, 5.92, 5.193], [2.077, 1.363, 5.193], [8.314, 10.405, 7.156], [0.047, 4.594, 7.283], [4.14, 10.493, 7.306], [4.094, 4.581, 7.326], [6.224, 3.075, 7.176], [6.189, 8.868, 7.249], [2.112, 8.812, 7.333], [2.055, 2.877, 7.355], [8.08, 11.647, 9.239], [0.155, 6.062, 9.284], [6.214, 1.454, 9.224], [4.004, 5.997, 9.385], [4.209, 11.865, 9.384], [6.242, 7.294, 9.434], [1.942, 1.171, 9.54], [2.108, 7.568, 9.66], [6.894, 9.604, 10.734], [6.276, 3.169, 11.237], [0.103, 4.743, 11.362], [1.817, 10.424, 11.554], [3.928, 4.5, 11.546], [1.808, 2.664, 11.793], [4.813, 10.946, 11.782], [6.044, 6.492, 12.546], [-0.006, 8.434, 12.662], [7.112, 0.908, 12.727], [4.05, 8.875, 13.784], [1.808, 6.254, 13.676], [1.642, 0.688, 14.226], [4.495, 2.567, 14.252], [7.34, 4.354, 14.53], [7.029, 10.235, 14.589], [1.746, 9.43, 15.588], [4.561, 5.511, 15.77], [1.682, 3.503, 15.807], [4.228, 11.406, 15.864], [7.277, 1.524, 15.825], [7.265, 7.164, 15.942], [7.186, 4.28, 17.876], [1.554, 0.47, 17.671], [4.366, 8.384, 17.564], [1.654, 6.42, 17.275], [4.397, 2.459, 17.596], [7.063, 10.418, 17.79], [1.778, 3.434, 19.127], [4.404, 11.358, 19.26], [7.134, 7.414, 19.185], [7.168, 1.389, 19.423], [1.558, 9.314, 19.202], [4.424, 5.43, 19.305], [4.393, 2.438, 21.024], [7.117, 10.277, 21.08], [1.554, 6.318, 20.741], [7.125, 4.412, 21.1], [1.611, 0.457, 20.981], [4.293, 8.392, 20.883], [7.223, 1.432, 22.652], [1.594, 9.256, 22.552], [4.359, 5.446, 22.613], [4.454, 11.392, 22.664], [7.147, 7.302, 22.621], [1.587, 3.389, 22.592], [1.695, 0.3, 24.276], [4.389, 8.461, 24.176], [7.121, 4.325, 24.409], [4.419, 2.42, 24.415], [7.217, 10.404, 24.459], [1.579, 6.492, 24.029]]}, "structure_relaxed_in_r2scan": {"lattice_angstrom": [[8.308, 0.0, 0.0], [0.0, 11.84, 0.0], [-2.529, 3.849, 42.894]], "species": ["Sn", "Sn", "Sn", "Sn", "Sn", "La", "As", "La", "La", "In", "La", "As", "As", "In", "In", "As", "In", "As", "As", "Ga", "Ga", "Ga", "As", "Ga", "As", "As", "As", "As", "As", "In", "In", "In", "In", "Ga", "Ga", "Ga", "Ga", "As", "As", "As", "As", "As", "In", "As", "In", "As", "In", "As", "In", "Ga", "As", "Ga", "As", "Ga", "As", "Ga", "As", "As", "In", "As", "In", "As", "In", "As", "In", "Ga", "As", "Ga", "As", "Ga", "As", "Ga", "As", "As", "In", "As", "In", "As", "In", "As", "In", "Ga", "As", "Ga", "As", "Ga", "As", "Ga", "As", "As", "As", "As", "As", "In", "In", "In", "In", "Ga", "Ga", "As", "Ga", "Ga", "As", "As", "As", "In", "In", "As", "La", "As", "In", "As", "La", "As", "Sn", "Sn", "La", "In", "La", "Sn", "La", "Sn", "Sn", "Sn", "Sn", "Sn", "Sn", "La", "La", "La", "Sn", "Sn", "Sn", "Sn", "Sn", "Sn", "Sn", "Sn", "Sn", "La", "La", "La", "Sn", "Sn", "Sn", "Sn", "Sn", "Sn", "Sn", "Sn", "Sn", "La", "La", "La", "Sn", "Sn", "Sn"], "cartesian_positions_angstrom": [[4.329, 11.198, -17.16], [1.437, 3.746, -16.969], [7.214, 7.713, -16.807], [1.477, 9.449, -16.573], [7.096, 2.08, -16.531], [3.922, 2.093, -15.563], [1.052, 1.017, -15.214], [6.965, 10.919, -15.136], [1.81, 6.383, -14.97], [4.163, 8.798, -15.129], [6.004, 6.198, -14.293], [4.07, 11.191, -13.747], [3.903, 4.399, -13.432], [6.398, 2.734, -13.577], [1.53, 10.083, -13.479], [8.249, 4.646, -13.255], [1.718, 2.774, -13.21], [1.987, 7.452, -11.745], [6.134, 7.47, -11.646], [0.21, 11.605, -11.418], [4.044, 5.999, -11.401], [4.297, 11.847, -11.393], [6.454, 1.246, -11.402], [8.217, 6.102, -11.265], [2.152, 1.294, -11.157], [4.177, 4.586, -9.356], [4.149, 10.46, -9.35], [-0.015, 4.634, -9.276], [8.315, 10.391, -9.29], [2.092, 8.822, -9.461], [6.202, 8.854, -9.394], [6.278, 2.97, -9.392], [2.065, 3.054, -9.243], [8.299, 11.832, -7.267], [4.153, 11.834, -7.274], [4.171, 5.92, -7.26], [0.006, 5.959, -7.219], [2.102, 7.293, -7.307], [6.225, 1.372, -7.295], [6.23, 7.295, -7.283], [2.07, 1.356, -7.249], [0.0, 10.478, -5.193], [6.231, 8.88, -5.193], [0.0, 4.557, -5.193], [6.231, 2.96, -5.193], [4.154, 10.478, -5.193], [2.077, 8.88, -5.193], [4.154, 4.557, -5.193], [2.077, 2.96, -5.193], [0.0, 0.0, -3.116], [6.231, 7.283, -3.116], [0.0, 5.92, -3.116], [6.231, 1.363, -3.116], [4.154, 0.0, -3.116], [2.077, 7.283, -3.116], [4.154, 5.92, -3.116], [2.077, 1.363, -3.116], [0.0, 10.478, -1.038], [6.231, 8.88, -1.038], [0.0, 4.557, -1.038], [6.231, 2.96, -1.038], [4.154, 10.478, -1.038], [2.077, 8.88, -1.038], [4.154, 4.557, -1.038], [2.077, 2.96, -1.038], [0.0, 0.0, 1.038], [6.231, 7.283, 1.038], [0.0, 5.92, 1.038], [6.231, 1.363, 1.038], [4.154, 0.0, 1.038], [2.077, 7.283, 1.038], [4.154, 5.92, 1.038], [2.077, 1.363, 1.038], [0.0, 10.478, 3.116], [6.231, 8.88, 3.116], [0.0, 4.557, 3.116], [6.231, 2.96, 3.116], [4.154, 10.478, 3.116], [2.077, 8.88, 3.116], [4.154, 4.557, 3.116], [2.077, 2.96, 3.116], [0.0, 0.0, 5.193], [6.231, 7.283, 5.193], [0.0, 5.92, 5.193], [6.231, 1.363, 5.193], [4.154, 0.0, 5.193], [2.077, 7.283, 5.193], [4.154, 5.92, 5.193], [2.077, 1.363, 5.193], [8.317, 10.42, 7.157], [0.059, 4.618, 7.282], [4.149, 10.506, 7.286], [4.092, 4.588, 7.308], [6.237, 3.099, 7.165], [6.195, 8.876, 7.248], [2.117, 8.833, 7.32], [2.053, 2.885, 7.349], [8.111, 11.706, 9.242], [0.16, 6.08, 9.312], [6.229, 1.5, 9.2], [4.012, 5.991, 9.381], [4.25, 11.885, 9.376], [6.239, 7.312, 9.417], [1.973, 1.198, 9.488], [2.129, 7.593, 9.635], [6.95, 9.654, 10.7], [6.286, 3.176, 11.256], [0.129, 4.746, 11.372], [1.942, 10.347, 11.5], [3.932, 4.534, 11.52], [1.844, 2.641, 11.78], [4.85, 10.93, 11.703], [6.074, 6.531, 12.495], [0.038, 8.455, 12.615], [7.029, 0.898, 12.766], [4.067, 8.812, 13.931], [1.766, 6.273, 13.762], [1.579, 0.688, 14.179], [4.45, 2.493, 14.243], [7.279, 4.344, 14.579], [7.106, 10.208, 14.613], [1.735, 9.293, 15.806], [4.525, 5.423, 15.84], [1.624, 3.455, 15.854], [4.195, 11.292, 15.83], [7.205, 1.519, 15.934], [7.262, 7.12, 16.0], [7.155, 4.306, 17.94], [1.571, 0.442, 17.67], [4.391, 8.287, 17.641], [1.625, 6.328, 17.363], [4.386, 2.475, 17.606], [7.01, 10.432, 17.801], [1.759, 3.418, 19.165], [4.406, 11.32, 19.262], [7.152, 7.374, 19.294], [7.18, 1.386, 19.454], [1.545, 9.274, 19.255], [4.377, 5.371, 19.372], [4.425, 2.405, 21.057], [7.128, 10.284, 21.094], [1.553, 6.284, 20.863], [7.096, 4.417, 21.17], [1.593, 0.488, 21.039], [4.279, 8.365, 20.972], [7.175, 1.403, 22.782], [1.653, 9.29, 22.593], [4.364, 5.42, 22.711], [4.433, 11.367, 22.706], [7.174, 7.337, 22.696], [1.579, 3.35, 22.638], [1.68, 0.274, 24.334], [4.431, 8.473, 24.259], [7.164, 4.399, 24.497], [4.448, 2.382, 24.449], [7.19, 10.433, 24.579], [1.566, 6.545, 24.175]]}}, {"contact_face": "(110)", "contact_strains_percent": [6.8, 6.0], "area_angstrom2": 73.8, "formula": "As37Ga16In17La13Sn25", "electron_barrier_eV": -0.0, "hole_barrier_eV": 0.52, "interface_energy_J_per_m2": 0.01, "rough_electron_barriers_at_the_semiconductors_upper_and_lower_faces_from_the_field_in_its_middle_eV": [-0.23, 0.23], "k_mesh": [4, 4, 1], "largest_force_eV_per_angstrom": 0.104, "relaxation_settled": true, "thickest_mixed_layer_angstrom": 2.3, "contact_atoms": 38, "contact_atoms_over_3.6_angstrom_from_the_semiconductors": 24, "structure_from_the_learned_potential": {"lattice_angstrom": [[4.154, 5.92, 0.0], [-8.308, 5.92, 0.0], [-1.383, -2.266, 40.181]], "species": ["Sn", "Sn", "La", "La", "Sn", "Sn", "Sn", "Sn", "As", "As", "La", "Sn", "La", "La", "Sn", "As", "As", "Ga", "As", "As", "In", "As", "In", "In", "Ga", "Ga", "Ga", "As", "As", "As", "As", "In", "As", "In", "As", "In", "Ga", "As", "Ga", "As", "Ga", "As", "As", "In", "As", "In", "As", "In", "Ga", "As", "Ga", "As", "Ga", "As", "As", "In", "As", "In", "As", "In", "Ga", "As", "Ga", "As", "Ga", "As", "As", "As", "As", "In", "In", "In", "Ga", "Ga", "Ga", "As", "As", "As", "In", "As", "As", "In", "As", "La", "La", "La", "La", "Sn", "Sn", "Sn", "Sn", "Sn", "La", "La", "Sn", "Sn", "Sn", "Sn", "Sn", "Sn", "Sn", "Sn", "La", "La", "Sn", "Sn", "Sn", "Sn"], "cartesian_positions_angstrom": [[-5.298, 9.218, -17.015], [-0.746, 6.378, -16.935], [-2.654, 3.446, -16.715], [-6.987, 5.849, -16.758], [0.484, 3.928, -15.496], [-3.956, 6.604, -15.407], [-1.748, 8.644, -15.296], [2.115, 6.437, -15.233], [-2.837, 4.67, -13.849], [-8.023, 6.019, -13.943], [-5.12, 9.23, -13.615], [-1.202, 6.769, -13.058], [-0.9, 2.663, -12.785], [-5.444, 4.969, -12.324], [1.124, 5.532, -11.861], [-2.89, 8.253, -11.755], [-6.654, 7.566, -11.441], [-0.515, 0.512, -10.698], [-4.094, 4.546, -9.537], [0.022, 4.684, -9.448], [-2.01, 2.876, -9.481], [-4.162, 10.519, -9.19], [-2.031, 8.873, -9.348], [-6.262, 8.93, -9.225], [-4.15, 5.809, -7.353], [-0.004, 5.955, -7.283], [-4.164, 11.891, -7.173], [-2.116, 7.262, -7.3], [2.081, 7.326, -7.29], [-6.202, 7.244, -7.246], [-4.154, 4.557, -5.193], [-2.077, 8.88, -5.193], [-4.154, 10.478, -5.193], [-6.231, 8.88, -5.193], [0.0, 4.557, -5.193], [-2.077, 2.96, -5.193], [-4.154, 5.92, -3.116], [-2.077, 7.283, -3.116], [-8.308, 5.92, -3.116], [-6.231, 7.283, -3.116], [0.0, 5.92, -3.116], [2.077, 7.283, -3.116], [-4.154, 4.557, -1.038], [-2.077, 8.88, -1.038], [-4.154, 10.478, -1.038], [-6.231, 8.88, -1.038], [0.0, 4.557, -1.038], [-2.077, 2.96, -1.038], [-4.154, 5.92, 1.038], [-2.077, 7.283, 1.038], [-8.308, 5.92, 1.038], [-6.231, 7.283, 1.038], [0.0, 5.92, 1.038], [2.077, 7.283, 1.038], [-4.154, 4.557, 3.116], [-2.077, 8.88, 3.116], [-4.154, 10.478, 3.116], [-6.231, 8.88, 3.116], [0.0, 4.557, 3.116], [-2.077, 2.96, 3.116], [-4.154, 5.92, 5.193], [-2.077, 7.283, 5.193], [-8.308, 5.92, 5.193], [-6.231, 7.283, 5.193], [0.0, 5.92, 5.193], [2.077, 7.283, 5.193], [-0.049, 4.432, 7.157], [-4.154, 10.521, 7.284], [-4.111, 4.569, 7.29], [-6.209, 8.911, 7.225], [-2.067, 8.916, 7.267], [-2.122, 2.848, 7.359], [-0.029, 5.638, 9.244], [-4.154, 5.962, 9.31], [-4.102, 11.876, 9.371], [-1.895, 7.317, 9.364], [-6.193, 7.378, 9.335], [1.923, 7.185, 9.526], [0.025, 8.436, 11.132], [-0.287, 4.307, 11.301], [-4.083, 10.575, 11.44], [-6.437, 8.748, 11.618], [-4.303, 5.054, 11.611], [-3.335, 7.842, 11.956], [1.866, 5.957, 12.545], [-6.454, 6.058, 13.558], [-2.196, 4.183, 13.677], [-0.704, 7.234, 13.809], [0.964, 3.709, 15.181], [-0.86, 1.325, 15.212], [-3.444, 7.028, 15.275], [-1.336, 9.542, 15.365], [-4.361, 10.085, 16.864], [0.313, 6.791, 16.876], [-6.4, 7.119, 16.71], [-1.974, 4.013, 16.846], [3.233, 7.051, 18.466], [-1.176, 9.565, 18.378], [0.975, 3.841, 18.503], [-3.023, 6.941, 18.342], [-0.172, 6.938, 20.128], [-4.212, 9.752, 20.105], [-2.164, 3.905, 20.032], [-6.15, 6.722, 19.966], [1.023, 3.976, 21.804], [-3.04, 6.892, 21.647], [3.074, 6.673, 21.647], [-1.126, 9.805, 21.728]]}, "structure_relaxed_in_r2scan": {"lattice_angstrom": [[4.154, 5.92, 0.0], [-8.308, 5.92, 0.0], [-1.432, -2.227, 40.426]], "species": ["Sn", "Sn", "La", "La", "Sn", "Sn", "Sn", "Sn", "As", "As", "La", "Sn", "La", "La", "Sn", "As", "As", "Ga", "As", "As", "In", "As", "In", "In", "Ga", "Ga", "Ga", "As", "As", "As", "As", "In", "As", "In", "As", "In", "Ga", "As", "Ga", "As", "Ga", "As", "As", "In", "As", "In", "As", "In", "Ga", "As", "Ga", "As", "Ga", "As", "As", "In", "As", "In", "As", "In", "Ga", "As", "Ga", "As", "Ga", "As", "As", "As", "As", "In", "In", "In", "Ga", "Ga", "Ga", "As", "As", "As", "In", "As", "As", "In", "As", "La", "La", "La", "La", "Sn", "Sn", "Sn", "Sn", "Sn", "La", "La", "Sn", "Sn", "Sn", "Sn", "Sn", "Sn", "Sn", "Sn", "La", "La", "Sn", "Sn", "Sn", "Sn"], "cartesian_positions_angstrom": [[-5.315, 9.251, -17.077], [-0.815, 6.356, -17.065], [-2.697, 3.477, -16.834], [-6.864, 5.764, -16.866], [0.454, 3.993, -15.558], [-3.8, 6.55, -15.517], [-1.682, 8.632, -15.364], [2.217, 6.417, -15.433], [-2.728, 4.718, -13.822], [-7.94, 5.911, -14.115], [-5.126, 9.191, -13.627], [-1.124, 6.826, -13.061], [-0.908, 2.548, -12.88], [-5.414, 4.96, -12.304], [1.086, 5.369, -11.861], [-2.902, 8.256, -11.762], [-6.745, 7.488, -11.448], [-0.672, 0.52, -10.639], [-4.079, 4.549, -9.532], [0.015, 4.692, -9.411], [-1.978, 2.85, -9.536], [-4.224, 10.518, -9.153], [-2.061, 8.922, -9.342], [-6.305, 8.882, -9.247], [-4.153, 5.81, -7.358], [0.019, 5.969, -7.282], [-4.203, 11.898, -7.16], [-2.115, 7.268, -7.302], [2.07, 7.365, -7.28], [-6.219, 7.225, -7.235], [-4.154, 4.557, -5.193], [-2.077, 8.88, -5.193], [-4.154, 10.478, -5.193], [-6.231, 8.88, -5.193], [0.0, 4.557, -5.193], [-2.077, 2.96, -5.193], [-4.154, 5.92, -3.116], [-2.077, 7.283, -3.116], [-8.308, 5.92, -3.116], [-6.231, 7.283, -3.116], [0.0, 5.92, -3.116], [2.077, 7.283, -3.116], [-4.154, 4.557, -1.038], [-2.077, 8.88, -1.038], [-4.154, 10.478, -1.038], [-6.231, 8.88, -1.038], [0.0, 4.557, -1.038], [-2.077, 2.96, -1.038], [-4.154, 5.92, 1.038], [-2.077, 7.283, 1.038], [-8.308, 5.92, 1.038], [-6.231, 7.283, 1.038], [0.0, 5.92, 1.038], [2.077, 7.283, 1.038], [-4.154, 4.557, 3.116], [-2.077, 8.88, 3.116], [-4.154, 10.478, 3.116], [-6.231, 8.88, 3.116], [0.0, 4.557, 3.116], [-2.077, 2.96, 3.116], [-4.154, 5.92, 5.193], [-2.077, 7.283, 5.193], [-8.308, 5.92, 5.193], [-6.231, 7.283, 5.193], [0.0, 5.92, 5.193], [2.077, 7.283, 5.193], [-0.042, 4.436, 7.149], [-4.135, 10.513, 7.27], [-4.106, 4.568, 7.289], [-6.198, 8.916, 7.21], [-2.054, 8.902, 7.279], [-2.118, 2.85, 7.343], [-0.018, 5.629, 9.244], [-4.171, 5.97, 9.313], [-4.076, 11.862, 9.356], [-1.885, 7.302, 9.367], [-6.19, 7.386, 9.285], [1.964, 7.178, 9.478], [0.052, 8.491, 11.093], [-0.272, 4.236, 11.269], [-4.047, 10.628, 11.457], [-6.388, 8.737, 11.585], [-4.344, 5.108, 11.627], [-3.285, 7.876, 11.975], [1.855, 6.049, 12.408], [-6.461, 6.184, 13.664], [-2.162, 4.188, 13.646], [-0.647, 7.249, 13.837], [0.944, 3.685, 15.203], [-0.956, 1.234, 15.253], [-3.337, 7.059, 15.316], [-1.388, 9.522, 15.372], [-4.406, 10.048, 16.89], [0.241, 6.72, 16.933], [-6.473, 7.113, 16.848], [-1.878, 3.861, 16.865], [3.186, 7.021, 18.522], [-1.232, 9.616, 18.431], [0.926, 3.737, 18.466], [-3.149, 6.911, 18.394], [-0.297, 7.083, 20.159], [-4.134, 9.657, 20.14], [-2.228, 3.977, 20.098], [-6.193, 6.726, 20.104], [1.102, 4.018, 21.909], [-3.059, 6.93, 21.653], [3.055, 6.709, 21.787], [-1.212, 9.764, 21.721]]}}], "notes_on_the_results": {"notes": ["in cell 2 the two interfaces together are rich in the semiconductor's anions, as the search could choose among a face's endings and add atoms; a real contact with fewer to draw on could have another barrier", "at electron barriers under 0.17 eV the Fermi level is inside r²SCAN's own conduction band, whose electrons may hold the barrier up", "in all of its cells the two crystals have mixed, so the interface isn't abrupt: the barrier there is that of the mixed layer found, and not of the contact's own crystal and face, and the interface energy includes the heat of that reaction, as far as this thin cell and short search let it go", "the search could add or remove atoms at the chemical potentials given, as if from a reservoir, and the interface energy includes what that gained; had the two crystals been their only source, with pure elements left over or the alloy's proportions shifted, the same cells would give 0.84 J/m², or less if those elements reacted in turn", "the calculated gap is 0.2 to 0.4 eV narrower than the measured one"]}, "run_times": ["structure search with the learned potential PET-MAD, 2 runs (108 to 157 atoms): 613 to 777 s each on 16 vCPUs (AMD EPYC).", "r²SCAN relaxation in our DFT code (157 atoms): 521 s on 60 vCPUs (AMD EPYC).", "r²SCAN single point in our DFT code (157 atoms): 299 s on 60 vCPUs (AMD EPYC).", "r²SCAN relaxation in our DFT code (108 atoms): 128 s on 16 vCPUs (AMD EPYC).", "r²SCAN single point in our DFT code (108 atoms): 166 s on 16 vCPUs (AMD EPYC)."]}